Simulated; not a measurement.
{"formula": "Ca10Pt7Si3", "space_group": "P6_3/mcm", "property": "surface energy and work function", "of": {"face": "(1 0 -1 1)", "termination": "half a plane of Pt, with Si at 0.20 Å, Ca at 0.52 Å, CaPt at 0.65 Å, Ca at 0.85 Å, Ca at 0.98 Å, Ca at 1.07 Å, Pt at 1.23 Å, PtSi at 1.63 Å, Pt at 2.03 Å, Ca at 2.18 Å, Ca at 2.28 Å, Ca at 2.40 Å, CaPt at 2.61 Å, Ca at 2.73 Å, Si at 3.05 Å, 2 Pt at 3.29 Å and Si at 3.53 Å beneath it as cut"}, "method": {"name": "r²SCAN on a slab", "program": "dft", "known_error": "In our r²SCAN tests, work functions were 0.2 eV too low on average and up to 0.7 (37 faces of 16 crystals), and five elements' mean surface energies within 21% of measurement; compounds' are untested."}, "notes": ["The surface stress is rough: in our test on one face of a metal, it went from 0.8 to 1.9 N/m with the mesh and the thickness.", "The cut leaves half of one plane on each side, and a face that ends in a whole plane can have very different values.", "The cut breaks 18.8 Ca–Pt (2.92 to 3.39 Å), 13.0 Ca–Ca (3.46 to 3.84 Å), 7.2 Ca–Si (3.11 to 3.15 Å) and 1.4 Pt–Si (2.50 Å) bonds per nm², for the two new faces together.", "The slab is bare and stoichiometric. A learned potential (PET-OMat) chose its cut and starting positions, from which r²SCAN relaxed it. A reconstruction may have been missed, and no other thickness was tried.", "The values leave out spin–orbit coupling."], "caution": "Some of these results are doubtful; see the notes after them.", "values": {"surface_energy_J_per_m2": 1.03, "work_function_eV": 3.1, "tensile_surface_stress_averaged_over_directions_N_per_m": 0.5, "outer_atoms_move_out_from_slab_middle_A": {"Pt": -0.42}}, "structure": {"cell": {"a": 8.754, "c": 13.852}, "sites": [["Ca", "4c", "1/3", "2/3", 0.25], ["Ca", "4d", "1/3", "2/3", 0], ["Ca", "12k", 0.2592, 0, 0.1071], ["Pt", "2a", 0, 0, 0.25], ["Pt", "12k", 0.4078, 0, 0.5977], ["Si", "6g", 0.7145, 0, 0.25]], "relaxed_in": "r²SCAN", "starting_structure": "a measured one from the Crystallography Open Database", "slab": {"atoms": 80, "thickness_A": 13.3, "surface_cell": {"a": 8.75, "b": 16.39, "gamma": 74.5}}}, "ground_state": {"method": "r²SCAN", "program": "dft", "energy_above_hull_meV_per_atom": 0, "magnetic_order": "none"}, "notes_on_the_results": {"notes": ["Relaxing moves Ca atoms by up to 1.0 Å, so the values are of a face that has rearranged, and may no longer end as it was cut.", "Another cut of this face gives 1.08 J/m², as the mean of its two sides."]}, "run_times": {"this_property": ["The learned potential PET-OMat, first guess at the structure, which DFT may not use (40 atoms): 12 s on 4 vCPUs (AMD EPYC).", "The learned potential PET-OMat, screening and relaxations of candidate slabs, 4 runs: from 70 s (at most 112 atoms, 1 face) to 6.5 min (at most 168 atoms, 9 faces) on 16 vCPUs, summing to 11 min.", "r²SCAN relaxation in a fixed cell, 5 runs (cell with vacuum): from 45 s (40 atoms, 25 k-points, 4 steps) to 9.2 min (80 atoms, 15 k-points, 5 steps) on 16 vCPUs (Intel Xeon), summing to 22 min.", "r²SCAN single point, 8 runs: from 34 s (40 atoms, 49 k-points, cell with vacuum) to 6.9 min (80 atoms, 28 k-points, cell with vacuum) on 16 vCPUs (Intel Xeon), summing to 25 min.", "Together these used 16 vCPU-hours.", "These runs were for 5 cuts of its faces together."]}}